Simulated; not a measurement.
{"formula": "RbMnCr2O8", "space_group": "P-1", "property": "electric field gradients and quadrupole couplings", "method": {"name": "r²SCAN+U (U = 1.7 eV on Mn and 1 eV on Cr)", "program": "dft", "known_error": "In our tests on 74 crystals, none a known magnet or with a U, 83 quadrupole couplings lay typically 10% from the measured ones, but small ones can be far off, and in four salts with nearly degenerate d orbitals Fe's Mössbauer splittings were mostly 1.6 to 3 times too large."}, "notes": ["The gradients are for atoms at rest. Vzz is the tensor's principal value of largest size. A coupling is the size of eQVzz/h, for the isotope's tabulated quadrupole moment Q (Stone, IAEA, INDC(NDS)-0833, 2021). A site's number counts its element's sites in the structure's order.", "The gradients are those of the magnetic state, whose order, uneven filling of the orbitals or slight distortion can give a site a gradient or an asymmetry that the structure's symmetry forbids. Where it makes a site's atoms differ, the largest is given. An NQR line leaves out the hyperfine field of that order, which would split it.", "The remaining notes are on the crystal's structure and ground state.", "In our tests on oxides, the gap in r²SCAN with a U missed measured ones by 0.5 eV on average, and was about as often too wide as too narrow.", "r²SCAN+U can choose the wrong magnetic order, or give one to a crystal that really has none."], "caution": "The crystal's structure or ground state is in some doubt; see the notes after the results.", "values": {"sites": {"Rb": {"Vzz_1e21_V_per_m2": -5.06, "asymmetry": 0.32, "isotope": "87Rb", "quadrupole_coupling_size_MHz": 16.3, "highest_NQR_line_MHz": 8.31}, "Mn": {"Vzz_1e21_V_per_m2": -2.83, "asymmetry": 0.11, "Vzz_axis": "at 84° to its shortest bond (to O)", "isotope": "55Mn", "quadrupole_coupling_size_MHz": 22.6, "highest_NQR_line_MHz": 6.76}, "Cr": {"Vzz_1e21_V_per_m2": -1.18, "asymmetry": 0.58, "isotope": "53Cr", "quadrupole_coupling_size_MHz": 4.28, "highest_NQR_line_MHz": 2.26}, "O1": {"Vzz_1e21_V_per_m2": 6.28, "asymmetry": 0.44, "isotope": "17O", "quadrupole_coupling_size_MHz": 3.89, "highest_NQR_line_MHz": 1.13}, "O2": {"Vzz_1e21_V_per_m2": 5.29, "asymmetry": 0.41, "isotope": "17O", "quadrupole_coupling_size_MHz": 3.28, "highest_NQR_line_MHz": 0.953}, "O3": {"Vzz_1e21_V_per_m2": 4.45, "asymmetry": 0.67, "isotope": "17O", "quadrupole_coupling_size_MHz": 2.75, "highest_NQR_line_MHz": 0.77}, "O4": {"Vzz_1e21_V_per_m2": -2.47, "asymmetry": 0.7, "isotope": "17O", "quadrupole_coupling_size_MHz": 1.53, "highest_NQR_line_MHz": 0.424}}}, "structure": {"cell": {"a": 4.994, "b": 5.133, "c": 8.074, "alpha": 82.73, "beta": 85.32, "gamma": 66.44}, "sites": [["Rb", "1a", 0, 0, 0], ["Mn", "1b", 0, 0, 0.5], ["Cr", "2i", 0.3865, 0.3718, 0.3025], ["O", "2i", 0.2476, 0.7929, 0.6801], ["O", "2i", 0.2215, 0.2304, 0.4507], ["O", "2i", 0.2781, 0.7114, 0.3238], ["O", "2i", 0.3095, 0.3375, 0.1205]], "relaxed_in": "r²SCAN+U (U = 1.7 eV on Mn and 1 eV on Cr)", "starting_structure": "a calculated one from the Open Quantum Materials Database"}, "ground_state": {"method": "r²SCAN+U", "program": "dft", "energy_above_hull_meV_per_atom": 11, "magnetic_order": "antiferromagnetic"}, "notes_on_the_results": {"notes": ["By Löwdin's projections, Mn's d orbitals hold 4.96 electrons, and dxy + dx²−y² − (dxz + dyz)/2 − dz² is −0.38, with z along the axis of Vzz. These counts move charge from anions to cations, so they compare only between sites with like neighbours, and to about 0.03 electron. A positive imbalance makes Vzz more positive, but uneven p orbitals, which aren't counted, often outweigh it.", "The remaining notes are on the crystal's structure and ground state.", "The electrons with a U may settle in several states, and this is the lowest that a search found in this cell."]}, "run_times": {"this_property": ["r²SCAN+U single point with electric field gradients (24 atoms, 112 k-points, spin-polarised): 47 s on 16 vCPUs (AMD EPYC).", "r²SCAN+U single point (24 atoms, 112 k-points, spin-polarised): 34 s on 16 vCPUs (AMD EPYC).", "Together these used 22 vCPU-minutes."]}}